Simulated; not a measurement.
{"formula": "YScNi2Zn", "space_group": "Imm2", "property": "orbital make-up of the electronic states", "method": {"name": "r²SCAN, with Löwdin's projections of the states", "program": "our DFT code", "known_error": "In our tests on 61 crystals, our DFT code and VASP agreed within 0.05 eV on a centre and 1 point on a share nine times in ten, but another choice of orbitals often changes a share by 10 to 60% of itself, and typically moves a centre by 0.1 eV, or by 0.3 for an early metal's d and 0.7 for a metal's p."}, "notes": ["Our DFT code projects the states on free atoms' orbitals, made orthogonal by Löwdin's method, and our own script averages over energy, so counts and shares are approximate.", "A shell's centre is the mean energy of the middle 80% of its filled states, over all its element's atoms, and its marks are the means around their 10% and 90% points. Its count includes its share of the bonds, so a formally empty shell has one too.", "In our tests against measurement (in arXiv:1505.05245 and arXiv:2007.11150), r²SCAN put the d states of Zn and Cd 1.6 to 3.2 eV too high.", "Energies are from the Fermi level, and states are counted down to −12 eV, or −17 for Y 4d, Sc 3d and Zn 3d. A shell may have gaps between its marks, so its centre is a mean and needn't be a level. Weight in a distant band can pull a mark far out, and the centre too.", "Densities of states are of both spins, and are converged to about 5%, except beside narrow peaks and in dips. Those at the Fermi level are averaged over about 0.1 eV, so beside a steep edge they take in its tail.", "The rest of the states lies in shells that aren't named, such as most elements' outer s, or in no orbital, as between the atoms. Most metals' empty p shells aren't projected on, so their neighbours' counts and shares take in part of that weight.", "The d shells of Y and Sc are wide enough to take in part of the neighbours' states, so their weight in the filled states and at the Fermi level can be too high."], "structure": {"cell": {"a": 4.153, "b": 5.235, "c": 7.81}, "sites": [["Y", "2a", 0, 0, 0], ["Sc", "2a", 0, 0, 0.4074], ["Ni", "4d", 0, 0.2699, 0.7021], ["Zn", "2b", 0, 0.5, 0.2028]], "relaxed_in": "r²SCAN", "starting_structure": "a calculated one from the Open Quantum Materials Database"}, "values": {"filled_shells": {"Y 4d": {"electrons_per_atom": 2.5, "centre_eV": -2.32, "lower_mark_eV": -4.8, "upper_mark_eV": -0.4}, "Sc 3d": {"electrons_per_atom": 1.9, "centre_eV": -1.88, "lower_mark_eV": -4.2, "upper_mark_eV": -0.3}, "Ni 3d": {"electrons_per_atom": 8.9, "centre_eV": -2.08, "lower_mark_eV": -2.9, "upper_mark_eV": -1.2}, "Zn 3d": {"electrons_per_atom": 9.9, "centre_eV": -7.31, "lower_mark_eV": -7.4, "upper_mark_eV": -7.2}}, "states_at_the_fermi_level_per_eV_per_atom": 0.57, "mean_states_per_eV_per_atom_in_ranges_from_the_fermi_level": {"−1.5 to 0 eV": 0.76, "−0.3 to 0 eV": 0.58, "0 to 0.3 eV": 0.7, "0 to 1.5 eV": 0.9}, "shares_at_the_fermi_level_percent": {"Sc 3d": 26, "Y 4d": 22, "Ni 3d": 22, "the rest": 30}, "states_at_the_fermi_level_per_eV_per_atom_of_its_element": {"Y 4d": 0.63, "Sc 3d": 0.74, "Ni 3d": 0.31, "Zn 3d": 0.011}}, "ground_state": {"method": "r²SCAN", "program": "our DFT code", "energy_above_hull_meV_per_atom": 16, "magnetic_order": "none"}, "notes_on_the_results": {"notes": ["Within 1.5 eV of the Fermi level the density of states, per eV and atom and averaged over about 0.1 eV, is highest (1.31) at −1.40 eV. Within 1.5 eV of the Fermi level it is lowest (0.53) at −0.35 eV."]}, "run_times": {"this_property": ["Our DFT code, r²SCAN single point with density of states (5 atoms, 11×11×11 k-mesh, 20×20×20 k-mesh for the density of states): 40 s on 16 vCPUs (AMD EPYC)."]}}